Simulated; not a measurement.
{"formula": "Cs2AgU3Se8", "space_group": "Cm", "property": "electric field gradients and quadrupole couplings", "method": {"name": "r²SCAN+rVV10", "program": "dft", "known_error": "In our tests on 74 crystals, none a known magnet or with a U, 83 quadrupole couplings lay typically 10% from the measured ones, but small ones can be far off, and in four salts with nearly degenerate d orbitals Fe's Mössbauer splittings were mostly 1.6 to 3 times too large."}, "notes": ["The gradients are for atoms at rest. Vzz is the tensor's principal value of largest size. A coupling is the size of eQVzz/h, for the isotope's tabulated quadrupole moment Q (Stone, IAEA, INDC(NDS)-0833, 2021). A site's number counts its element's sites in the structure's order.", "Spin–orbit coupling is left out, which can move the gradients at and beside U. In our tests it moved some heavy elements' by next to nothing, and Bi's in Bi₂Se₃ by over half.", "The gradients are those of the magnetic state, whose order, uneven filling of the orbitals or slight distortion can give a site a gradient or an asymmetry that the structure's symmetry forbids. Where it makes a site's atoms differ, the largest is given. An NQR line leaves out the hyperfine field of that order, which would split it.", "The remaining notes are on the crystal's structure and ground state.", "A partly filled 5f shell has several states in r²SCAN, and a calculation can end in one that is up to 0.1 eV per atom above the lowest, with another gap and another ranking of the magnetic orders. An order of the 5f electrons can distort a crystal far more here than it really does: in our tests it strained a cubic one by 3.5%.", "The ground state's moments on uranium are the spins alone, without the orbital moments that spin–orbit coupling brings. The real moments on uranium, and their order, may be quite different, or they may vanish.", "r²SCAN puts the filled 5f levels of uranium too high and the empty ones too low, which can close a gap, and then makes its magnetic order unreliable.", "r²SCAN+rVV10 can give a metal moments that are too large, or that the real one lacks, and can choose the wrong order."], "caution": "Some of these results are doubtful; see the notes after them.", "values": {"sites": {"Cs1": {"Vzz_1e21_V_per_m2": -9.65, "asymmetry": 0.03, "Vzz_axis": "at 42° to its shortest bond (to Se)", "isotope": "133Cs", "quadrupole_coupling_size_MHz": 0.8, "highest_NQR_line_MHz": 0.171}, "Cs2": {"Vzz_1e21_V_per_m2": -8.68, "asymmetry": 0.12, "Vzz_axis": "at 42° to its shortest bond (to Se)", "isotope": "133Cs", "quadrupole_coupling_size_MHz": 0.72, "highest_NQR_line_MHz": 0.154}, "Ag": {"Vzz_1e21_V_per_m2": 1.51, "asymmetry": 0.28}, "U1": {"Vzz_1e21_V_per_m2": null}, "U2": {"Vzz_1e21_V_per_m2": null}, "Se1": {"Vzz_1e21_V_per_m2": -1.9, "asymmetry": 0.16}, "Se2": {"Vzz_1e21_V_per_m2": -1.23, "asymmetry": 0.02}, "Se3": {"Vzz_1e21_V_per_m2": 8.46, "asymmetry": 0.1}, "Se4": {"Vzz_1e21_V_per_m2": -0.82, "asymmetry": 0.56}, "Se5": {"Vzz_1e21_V_per_m2": 3.9, "asymmetry": 0.48}, "Se6": {"Vzz_1e21_V_per_m2": 5.61, "asymmetry": 0.02}}}, "structure": {"cell": {"a": 14.502, "b": 8.124, "c": 8.8, "beta": 105.48}, "sites": [["Cs", "2a", 0, 0, 0], ["Cs", "2a", 0.3361, 0, 0.0105], ["Ag", "2a", 0.4612, 0, 0.5313], ["U", "2a", 0.9185, 0, 0.4932], ["U", "4b", 0.1713, 0.2526, 0.5015], ["Se", "2a", 0.1176, 0, 0.6844], ["Se", "2a", 0.212, 0, 0.3198], ["Se", "2a", 0.6434, 0, 0.7036], ["Se", "2a", 0.721, 0, 0.3115], ["Se", "4b", 0.3638, 0.2485, 0.6717], ["Se", "4b", 0.4811, 0.2516, 0.321]], "relaxed_in": "r²SCAN+rVV10", "starting_structure": "a calculated one from the Alexandria database"}, "ground_state": {"method": "r²SCAN+rVV10", "program": "dft", "energy_above_hull_meV_per_atom": 76, "magnetic_order": "ferrimagnetic", "kind_of_order_is_decided_in_this_method": false}, "notes_on_the_results": {"notes": ["In 10²¹ V/m², Vzz comes out as −8.4 (asymmetry 0.57) at U1 and −12.8 (asymmetry 0.89) at U2. That isn't given as a value, since the f shell may be partly filled, and this calculation can't be relied on for which of its orbitals are filled.", "At Ag, Se1, Se2, Se3, Se4, Se5 and Se6, a coarser mesh of k-points may change the gradient by up to a quarter, or by 0.04 × 10²¹ V/m² where it is small.", "Where the asymmetry is near 1, Vzz's sign and axis say little.", "The remaining notes are on the crystal's structure and ground state.", "The crystal's relaxation moved far from the starting structure.", "The crystal's relaxation began in space group R3m with 14 atoms in the primitive cell, and didn't keep that symmetry.", "The magnetic order is undecided, since a start with parallel spins from this structure ends lower.", "Against the structure on which the magnetic orders were first compared, the lowest one's relaxation strains the crystal by up to 15.7% and shifts atoms by up to 0.92 Å.", "Relaxed from the crystal's structure, a start with parallel spins ends as low or lower, so the magnetic order is in doubt.", "The ground state's bands, in r²SCAN+rVV10, touch or overlap only slightly, and that functional can close a real gap.", "Spin–orbit coupling takes the ground state's density of states at the Fermi level from 0.13 to 0.06 per eV per atom."]}, "run_times": {"this_property": ["r²SCAN+rVV10 single point with electric field gradients, 2 runs (14 atoms, spin-polarised): 9.2 min (180 k-points) and 16 min (384 k-points) on 16 vCPUs (Intel Xeon)."]}}